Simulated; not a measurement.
{"formula": "NaRaH3", "space_group": "Pm-3m", "property": "spin–orbit splittings at the band edges", "method": {"name": "r²SCAN with spin–orbit coupling", "program": "dft", "known_error": "In our tests on 11 semiconductors with no atom heavier than tellurium, r²SCAN's split-off energies were typically 5% under the measured ones (in Carrier and Wei, arXiv:cond-mat/0403409), while its gaps are usually too narrow, and its spin splittings have had only one test against measurement (Sakano et al., arXiv:1205.3005)."}, "notes": ["The bands, and so the gap, were made self-consistent with spin–orbit coupling, with no atom moved.", "The crystal has an inversion, which with time reversal keeps every level twofold, so no band's spins are split.", "The remaining notes are on the crystal's structure and ground state.", "Nearly all the compounds of Ra from which the hull is built are copies of like elements' compounds, so a missing competing phase is likelier than usual.", "The gap in r²SCAN is typically 20 to 30% too narrow, by our tests."], "values": {"r²SCAN_gap_without_the_coupling_eV": 2.82, "r²SCAN_gap_with_the_coupling_eV": 2.83, "valence_top_at": "X", "conduction_bottom_at": "M", "valence_spin_splitting_meV": 0, "valence_spin_splitting_coefficient_α_eV_Å": 0, "conduction_spin_splitting_meV": 0, "conduction_spin_splitting_coefficient_α_eV_Å": 0}, "structure": {"cell": {"a": 4.338}, "sites": [["Na", "1a", 0, 0, 0], ["Ra", "1b", 0.5, 0.5, 0.5], ["H", "3d", 0.5, 0, 0]], "relaxed_in": "r²SCAN", "starting_structure": "a guess, made by putting other elements into another crystal's structure, with its cell estimated from like compounds, by learned potentials and a fit to DFT's volumes"}, "ground_state": {"method": "r²SCAN", "program": "dft", "energy_above_hull_meV_per_atom": 0, "magnetic_order": "none"}, "notes_on_the_results": {"notes": ["Without the coupling, neither edge is a threefold level that lies clear of the other bands, so no split-off energy is given."]}, "run_times": {"this_property": ["r²SCAN+SOC single point with band energies (5 atoms, 108 k-points, with a search for the band edges over many further k-points): 10 s on 16 vCPUs (Intel Xeon)."]}}